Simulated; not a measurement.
{"subject": "Segregation of Ru to the coincidence interface of Cu(111) with Ta-terminated trigonal Ta2N(0001)", "series": ["Guests at the coincidence interface of Cu(111) with Ta-terminated trigonal Ta2N(0001), in which the guest changes", "Ru at the interfaces of Cu (fcc), in which the other material or the faces that meet changes"], "method": "Plane-wave PAW r²SCAN, at a cutoff of 510 eV, with no spin–orbit coupling, zero-point energy or entropy. The periodic cell has 145 sites and one guest for every 0.72 nm² of the interface, 9.1 Å from its images. Its size is fixed, and its second interface, whose atoms are held, is 14.7 Å away across the Cu. The learned potential PET-MAD proposed forms at the interface from 25 starts. r²SCAN relaxed 6 of those forms, mostly the likeliest to be lowest. The perfect crystal, in a cell of 108 sites, was searched likewise. The starts had the guest both on sites and in holes, and an atom that it replaces goes to the perfect crystal. A guest beside a vacancy wasn't tried, and a large one may lie lower there. Nor was it tried on the sites of the Ta2N or inside that, where it may lie lower. Relaxations ran to 0.015 eV/Å, looser than the program's default, on 6 k-points with a Gaussian smearing of 0.25 eV. Each energy is a single point on 34 k-points, at a smearing of 0.15 eV, with a search for lower electronic states, extrapolated to no smearing. In those the program solves a few k-points and interpolates to the rest, which isn't its default, and the search's trials take a coarser mesh. The other cells' meshes are about as dense. The other methods are such single points on r²SCAN's lowest structures, scaled to their own volume of Cu: PBEsol (480 eV, lengths × 0.9964) and RPBE (480 eV, lengths × 1.0269). Neighbours are an element's atoms up to 1.25 times as far as its nearest. A segregation energy is a form's energy less that of the guest's lowest form in the perfect crystal, so a negative one means that the interface binds it. Whether the guest would dissolve or precipitate isn't tested.", "known_errors": "In our tests on 6 cases at interfaces, twice the area moved the lowest segregation energy by 0.04 eV on average (8% of the mean size, and at most 0.11 eV), and the change in the work of separation by 0.07 eV on average (8% of the mean size, and at most 0.18 eV). Harder searches on other potentials found a form over 0.05 eV lower, in the bulk or at the interface, in none of 20 random cases, and on the faces in 4 of 20. None of those tests had a compound wire or SiO2. ", "lab_check": "Too few measurements could be compared to pass or fail our segregation energies at interfaces. Against the only one, a loosely measured enthalpy at Al's interface with Al₂O₃, r²SCAN bound the guest too weakly, by 57% of the measured size.", "clean_interface": {"method": "r²SCAN", "surface_cells_of_wire_and_partner": [13, 9], "angle_between_their_shortest_lattice_vectors_deg": 13.9, "wire_strain_percent": 0, "partner_principal_strains_percent": [-1.2, -1.2], "wire_thickness_A": 14.7, "partner_thickness_A": 9.8, "wire_atoms_in_a_full_layer": 13, "wire_atoms_added_at_the_interface": 0, "wires_outer_layers": [{"atoms": 13, "spacing_from_the_partners_first_layer_A": 2.23}], "pairs_across_the_interface": {"Cu-N": {"shortest_A": 3.5}, "Cu-Ta": {"shortest_A": 2.48, "within_3.62_A": {"pairs_per_nm2": 51.4, "mean_A": 2.85}}}, "work_of_separation_J_m2": 3.96, "work_of_parting_one_layer_within_the_wire_J_m2": 2.92, "found_by": "learned potentials' searches over translations and the number of the wire's atoms, with the lowest forms relaxed in r²SCAN. The orientation and termination were chosen, and the interface was kept sharp."}, "in_the_perfect_crystal": [{"form": "in place of Cu", "r²SCAN": {"site_without_the_guest": {"neighbours": "12 Cu at a mean 2.53 Å", "Voronoi_volume_A3": 11.4}, "guest_to_neighbours_A": {"Cu": [2.55, 2.55, 2.56, 2.56, 2.56, 2.56, 2.56, 2.56, 2.56, 2.56, 2.56, 2.56]}, "guest_Voronoi_volume_A3": 11.8, "largest_move_of_the_host_A": 0.03, "guest_Bader_charge_e": -0.25, "guest_Hirshfeld_moment_muB": 0.0}, "PBEsol": {"guest_Hirshfeld_moment_muB": 0.0}, "RPBE": {"guest_Hirshfeld_moment_muB": 0.0}}], "at_the_interface": [{"form": "in place of Cu, 1.1 Å from the plane", "such_places_per_nm2": 4.17, "r²SCAN": {"site_without_the_guest": {"neighbours": "9 Cu at a mean 2.57 Å and 2 Ta at a mean 2.71 Å", "Voronoi_volume_A3": 12.6}, "guest_to_neighbours_A": {"Ta": [2.44, 2.7], "Cu": [2.51, 2.53, 2.54, 2.54, 2.56, 2.58, 2.8, 2.82, 2.97]}, "guest_Voronoi_volume_A3": 13.1, "largest_move_of_the_host_A": 0.14, "guest_Bader_charge_e": -0.64, "guest_Hirshfeld_moment_muB": 0.0, "segregation_energy_eV": -0.78}, "PBEsol": {"guest_Hirshfeld_moment_muB": 0.0}, "RPBE": {"guest_Hirshfeld_moment_muB": 0.0}}, {"form": "in place of Cu, 1.0 Å from the plane", "such_places_per_nm2": 4.17, "r²SCAN": {"site_without_the_guest": {"neighbours": "8 Cu at a mean 2.52 Å and 3 Ta at a mean 2.79 Å", "Voronoi_volume_A3": 12.6}, "guest_to_neighbours_A": {"Cu": [2.49, 2.52, 2.59, 2.6, 2.62, 2.66, 2.71, 2.76, 2.86], "Ta": [2.55, 2.59, 2.92], "N": [3.38]}, "guest_Voronoi_volume_A3": 13.1, "largest_move_of_the_host_A": 0.17, "guest_Bader_charge_e": -0.67, "guest_Hirshfeld_moment_muB": 0.0, "segregation_energy_eV": -0.77}}, {"form": "in place of Cu, 1.1 Å from the plane (the roomiest site)", "such_places_per_nm2": 4.17, "r²SCAN": {"site_without_the_guest": {"neighbours": "9 Cu at a mean 2.56 Å and 2 Ta at a mean 2.74 Å", "Voronoi_volume_A3": 12.6}, "guest_to_neighbours_A": {"Ta": [2.44, 2.76], "Cu": [2.49, 2.51, 2.54, 2.55, 2.56, 2.61, 2.66, 2.82, 2.94]}, "guest_Voronoi_volume_A3": 13.1, "largest_move_of_the_host_A": 0.12, "guest_Bader_charge_e": -0.64, "guest_Hirshfeld_moment_muB": 0.0, "segregation_energy_eV": -0.72}}, {"form": "in place of Cu, 1.1 Å from the plane", "such_places_per_nm2": 4.17, "r²SCAN": {"site_without_the_guest": {"neighbours": "8 Cu at a mean 2.52 Å and 3 Ta at a mean 2.82 Å", "Voronoi_volume_A3": 12.5}, "guest_to_neighbours_A": {"Cu": [2.49, 2.51, 2.59, 2.59, 2.63, 2.7, 2.71, 2.75, 2.83], "Ta": [2.52, 2.6, 2.98]}, "guest_Voronoi_volume_A3": 13.1, "largest_move_of_the_host_A": 0.22, "guest_Bader_charge_e": -0.75, "guest_Hirshfeld_moment_muB": 0.0, "segregation_energy_eV": -0.71}}, {"form": "in place of Cu, 1.0 Å from the plane (the tightest site)", "such_places_per_nm2": 1.39, "r²SCAN": {"site_without_the_guest": {"neighbours": "9 Cu at a mean 2.44 Å and 1 Ta at a mean 2.48 Å", "Voronoi_volume_A3": 11.2}, "guest_off_that_site_A": 1.06, "guest_to_neighbours_A": {"Ta": [2.4, 2.92], "Cu": [2.47, 2.48, 2.53, 2.55, 2.59, 2.6, 2.63, 2.87, 2.87]}, "guest_Voronoi_volume_A3": 13.1, "largest_move_of_the_host_A": 0.95, "guest_Bader_charge_e": -0.57, "guest_Hirshfeld_moment_muB": 0.0, "segregation_energy_eV": -0.33}}, {"form": "in place of Cu, 3.1 Å from the plane", "such_places_per_nm2": 1.39, "r²SCAN": {"site_without_the_guest": {"neighbours": "12 Cu at a mean 2.55 Å", "Voronoi_volume_A3": 11.8}, "guest_to_neighbours_A": {"Cu": [2.55, 2.55, 2.55, 2.57, 2.57, 2.57, 2.57, 2.58, 2.58, 2.6, 2.6, 2.6]}, "guest_Voronoi_volume_A3": 12.1, "largest_move_of_the_host_A": 0.04, "guest_Bader_charge_e": -0.24, "guest_Hirshfeld_moment_muB": 0.0, "segregation_energy_eV": -0.05}}], "lowest_form": {"segregation_energy_eV": {"r²SCAN": -0.78, "PBEsol": -0.68, "RPBE": -0.75}, "agreement": "The methods agree on the sign. In r²SCAN, PBEsol and RPBE the interface binds the guest. They span 0.10 eV, or 13% of the largest."}, "cohesion": {"method": "The cell is parted between its two materials by 13 Å of vacuum, with a dipole correction, and relaxed. The change in the work of separation is the guest's energy on the faces less that in its lowest form at the interface (Rice and Wang's measure), so a positive one strengthens it and a negative one embrittles it. This is ideal brittle parting, with no plasticity, and it matters only as far as the guest gathers there. r²SCAN relaxed 4 of the potential's forms on the faces. The two materials stay joined at the cell's second interface.", "lab_check": "This sort missed its lab check, of the sign of a guest's effect on adhesion. With the guest in the lowest form that counted on either face, r²SCAN (in some cases r²SCAN+rVV10) had the right sign in 12 of 13 cases where it lowers a measured adhesion, and in 6 of 11 where it raises one (3 of 11 before we found values on oxides' faces unsound, and stopped counting them). With the guest kept on the wire's face those were 9 of 13 and 9 of 11. Most of the measurements are loose, and a bare face can be far more reactive than a real one.", "doubts": ["Some of these results are doubtful; see the notes after them."], "with_the_guest_on_the_face_of_the_wire": {"form": "in place of Cu, 2.0 Å beneath the outermost plane of the face of Cu", "r²SCAN": {"site_without_the_guest": {"neighbours": "12 Cu at a mean 2.52 Å", "Voronoi_volume_A3": 11.3}, "guest_to_neighbours_A": {"Cu": [2.52, 2.52, 2.52, 2.55, 2.56, 2.56, 2.56, 2.56, 2.56, 2.58, 2.59, 2.59]}, "guest_Voronoi_volume_A3": 11.8, "largest_move_of_the_host_A": 0.07, "guest_Bader_charge_e": -0.22, "guest_Hirshfeld_moment_muB": 0.0, "change_in_work_function_eV": 0.02, "segregation_energy_eV": 0.12}, "PBEsol": {"guest_Hirshfeld_moment_muB": 0.0}, "RPBE": {"guest_Hirshfeld_moment_muB": 0.0}, "change_in_work_of_separation_eV_per_guest": {"r²SCAN": 0.9, "PBEsol": 0.8, "RPBE": 0.86}, "at_this_coverage": {"r²SCAN": {"J_m2": 0.2, "percent_of_the_clean_work": 5.1}}, "agreement": "The methods agree on the sign. In r²SCAN, PBEsol and RPBE it raises the work of this parting, which isn't the easiest. They span 0.10 eV, or 11% of the largest."}, "with_the_guest_on_the_face_of_the_other_material": {"form": "added, 1.8 Å beyond the outermost plane of the face of Ta2N", "r²SCAN": {"guest_to_neighbours_A": {"Ta": [2.47, 2.47, 2.47]}, "largest_move_of_the_host_A": 0.11, "guest_Bader_charge_e": -1.03, "guest_Hirshfeld_moment_muB": 0.29, "change_in_work_function_eV": -0.59, "segregation_energy_eV": -0.92}, "PBEsol": {"guest_Hirshfeld_moment_muB": 0.0}, "RPBE": {"guest_Hirshfeld_moment_muB": 0.0}, "change_in_work_of_separation_eV_per_guest": {"r²SCAN": -0.14, "PBEsol": -0.07}, "at_this_coverage": {"r²SCAN": {"J_m2": -0.03, "percent_of_the_clean_work": -0.8}}}, "notes_on_the_results": {"doubts": ["The clean Cu parts more easily within itself, so this isn't where the joint would break, and its own atoms may also gain by staying on the other face."]}}, "structure": {"about": "The lowest form at the interface, relaxed in r²SCAN, in Å, from the guest outwards. The interface is normal to z.", "cell": [[8.849, 2.19, 0.0], [-6.321, 6.569, 0.0], [0.0, 0.0, 24.458]], "atoms": "Ru 0.00 0.00 0.00; Ta -1.29 -0.17 2.06; Cu 0.99 2.30 -0.09; Cu 0.91 -2.31 -0.52; Cu 2.50 -0.39 -0.20; Cu -1.56 -1.99 -0.19; Cu 0.98 0.66 -2.27; Cu -1.63 2.00 -0.11; Ta 1.66 0.60 2.04; Cu -1.61 0.60 -2.21; Cu -0.39 -1.51 -2.35; Cu -2.97 0.01 -0.11; Ta 0.83 -2.33 1.97; N 0.43 -0.66 3.36; Ta -0.41 2.77 2.10; Cu -0.38 2.79 -2.19; Cu 2.19 -1.58 -2.39; Cu 3.36 1.94 -0.13; Cu -2.91 -1.55 -2.26; N -1.68 1.54 3.39; Cu 3.46 0.61 -2.27; Cu 2.17 2.85 -2.21; Cu 3.28 -2.66 -0.16; Cu -0.60 -4.20 -0.15; N 1.28 2.28 3.40; Ta -2.11 -3.11 2.08; Ta -3.34 2.06 2.08; N -2.53 -1.40 3.39; Cu -0.38 1.34 -4.30; Cu 0.88 -0.83 -4.36; Cu 0.85 -3.79 -2.39; Cu -2.94 2.72 -2.27; Ta 3.83 -1.59 2.08; Cu -1.72 -3.72 -2.25; Cu -1.66 -0.84 -4.35; N 3.37 0.09 3.38; Ta 0.01 1.06 4.66; Cu -4.18 0.59 -2.27; Ta -4.22 -0.88 2.11; Cu 4.85 -0.11 -0.11; N -0.39 -3.55 3.36; Cu -4.54 1.96 -0.20; Cu 2.16 1.36 -4.33; N 2.52 -2.81 3.35; Ta -0.83 -1.86 4.65; Ta 2.12 -1.13 4.65; Cu -0.40 -3.04 -4.36; Cu 4.63 -1.60 -2.20; Cu -2.90 1.33 -4.33; Ta -2.94 0.33 4.66; Cu 3.43 -0.84 -4.36; Cu 0.88 3.53 -4.30; Cu 2.15 -3.05 -4.37; N -4.62 0.83 3.38; Cu -1.64 3.52 -4.29; Ta 2.96 1.79 4.66; Ta -2.10 3.26 4.66; Cu -4.17 -0.85 -4.34; Ta 0.85 3.98 4.66; Cu 5.79 -2.29 -0.08; Cu -0.39 -0.12 -6.40; Cu 2.14 -0.13 -6.40; Ta -6.30 1.29 2.08; Cu 0.87 2.06 -6.40; N 5.48 -2.10 3.40; Cu 0.88 -2.32 -6.39; Ta 5.06 -0.40 4.67; Cu -1.64 2.07 -6.40; Cu -1.65 -2.32 -6.40; Cu -2.91 -0.12 -6.40; Cu -5.44 1.32 -4.36; Ta -1.25 -0.16 7.01; Ta 1.71 0.57 7.01; Ta -5.04 2.52 4.64; Cu 5.92 -0.85 -4.32; Ta 0.86 -2.35 7.01; Ta -0.40 2.76 7.00; Cu 3.41 2.06 -6.40; Cu 3.42 -2.32 -6.40; Cu -4.18 2.07 -6.40; Cu 4.68 -0.13 -6.40; Ta -2.09 -3.07 7.01; Ta -3.36 2.03 7.01; Ta 3.81 -1.62 7.02; Ta -4.20 -0.89 7.04; N 0.45 -0.64 8.28; Cu 0.88 0.60 -8.48; N -1.67 1.54 8.27; Cu -0.37 -1.60 -8.45; Cu -1.64 0.60 -8.47; N 1.29 2.28 8.27; N -2.52 -1.35 8.31; Cu 2.13 -1.61 -8.45; Cu -0.39 2.79 -8.51; N 3.41 0.09 8.31; N -0.41 -3.56 8.28; Cu 5.94 -2.32 -6.39; Cu -2.91 -1.60 -8.43; Cu 3.39 0.59 -8.43; N 2.55 -2.84 8.28; Cu 2.13 2.80 -8.46; Cu 0.87 -3.77 -8.45; Cu -2.92 2.78 -8.48; Cu -4.18 0.61 -8.43; Cu -1.66 -3.78 -8.48; Cu -6.71 2.06 -6.40; Ta -6.30 1.30 7.01; N -4.63 0.80 8.31; Ta 0.01 1.07 9.58; Ta -0.81 -1.85 9.57; Cu 4.66 -1.61 -8.46; Ta 2.13 -1.14 9.57; Ta -2.93 0.39 9.63; N 5.50 -2.10 8.27; Ta 2.92 1.76 9.63; Ta -2.08 3.25 9.58; Ta 0.86 3.97 9.58; Cu 0.88 -0.88 -10.56; Cu -1.61 -0.92 -10.47; Cu -0.34 1.30 -10.60; Cu 2.16 1.38 -10.52; Ta 5.12 -0.43 9.63; Cu -2.88 1.27 -10.52; Cu -0.40 -3.05 -10.56; Cu 3.33 -0.89 -10.47; Ta -5.05 2.53 9.57; Cu 2.12 -3.07 -10.56; Cu 0.86 3.56 -10.60; Cu -4.19 -0.87 -10.39; Cu -1.70 3.47 -10.60; Cu -0.44 -0.31 11.79; Cu -5.43 1.38 -10.47; Cu 0.95 2.22 11.76; Cu -1.55 1.87 11.76; Cu 2.01 0.06 11.84; Cu 0.86 -2.35 11.75; Cu 5.86 -0.88 -10.52; Cu -1.80 -2.55 11.84; Cu -2.88 -0.39 12.01; Cu 3.28 -2.24 11.79; Cu -3.95 2.02 11.84; Cu 4.42 -0.08 12.01; Cu -5.28 0.01 12.01; Cu 5.72 -2.36 11.76; Cu -6.57 2.08 11.79"}, "run_times": ["relaxations with the learned potential PET-MAD, which propose the guest's sites, 3 runs (108 to 145 atoms): 124 to 443 s each on 16 vCPUs (AMD EPYC, Intel Xeon).", "r²SCAN relaxation, 3 runs (108 atoms): 95 to 492 s each on 8 vCPUs (AMD EPYC).", "r²SCAN relaxation, in which at least one calculation stopped for want of memory, 2 runs: 472 to 716 s each on 8 vCPUs (AMD EPYC, Intel Xeon).", "r²SCAN relaxation, 7 runs (109 to 145 atoms): 289 to 4,043 s each on 16 vCPUs (AMD EPYC, Intel Xeon).", "r²SCAN single point, with a search for lower electronic states, in the DFT code, 2 runs (108 to 145 atoms): 36 to 105 s each on one H200.", "r²SCAN single point, with a search for lower electronic states, in the DFT code, 2 runs (108 to 145 atoms): 1,008 to 1,679 s each on 16 vCPUs (AMD EPYC).", "PBEsol stresses of the perfect crystal, for its lattice, in the DFT code (1 atoms): 4 s on 16 vCPUs (AMD EPYC).", "PBEsol single point, with a search for lower electronic states, in the DFT code, 3 runs (108 to 145 atoms): 22 to 41 s each on one H200.", "RPBE stresses of the perfect crystal, for its lattice, in the DFT code (1 atoms): 5 s on 16 vCPUs (AMD EPYC).", "RPBE single point, with a search for lower electronic states, in the DFT code, 2 runs (108 to 145 atoms): 26 to 56 s each on one H200.", "RPBE single point, with a search for lower electronic states, in the DFT code, 5 runs (108 to 146 atoms): 30 to 72 s each on one H100.", "r²SCAN relaxation, 2 runs (145 atoms): 14 to 30 s each on one H200.", "r²SCAN relaxation, in which at least one calculation stopped for want of memory: 1,050 s on 16 vCPUs (AMD EPYC).", "r²SCAN relaxation (145 atoms): 2,025 s on 32 vCPUs (Intel Xeon).", "r²SCAN relaxation, 6 runs (145 to 146 atoms): 16 to 66 s each on one H100.", "r²SCAN single point, with a search for lower electronic states, in the DFT code, 10 runs (145 to 146 atoms): 48 to 142 s each on one H100.", "PBEsol single point, with a search for lower electronic states, in the DFT code, 4 runs (145 to 146 atoms): 36 to 59 s each on one H100.", "PBEsol single point, with a search for lower electronic states, in the DFT code (145 atoms): 1,084 s on 16 vCPUs (AMD EPYC).", "RPBE single point, with a search for lower electronic states, in the DFT code (145 atoms): 978 s on 16 vCPUs (AMD EPYC)."]}